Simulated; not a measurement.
{"formula": "Fe3Ni12Ru", "space_group": "P4/mmm", "property": "Bader charges", "method": {"name": "r²SCAN, with Bader's analysis of the density", "program": "our DFT code", "known_error": "In our tests on over 100 crystals, our DFT code's and VASP's mean charges of an element differed by 0.01 e in the median, and by about 0.3 e at most, in perchlorates, where our DFT code's match a calculation with all the electrons."}, "notes": ["Sites are numbered by element in the order of the structure's list, and are given only where an element's atoms differ by 0.05 e or more.", "A Bader charge is not an oxidation state: in a salt it's usually smaller, and in an alloy it also counts how the atoms share the space.", "Our own script averages the atoms' charges, and gives any maximum of the density on a bond between two like atoms of a non-metal or metalloid to those atoms.", "Electrons between the atoms, as in an electride, count as an atom's unless the density has a maximum there.", "The remaining notes are on the crystal's structure and ground state.", "r²SCAN puts the magnetic metals Cr, Fe and Co too low in energy beside many of their compounds, so one that has been made can seem unstable, most of all where that element is among its competing phases.", "r²SCAN can give a metal moments that are too large, or that the real one lacks, and can choose the wrong order."], "caution": "The crystal's structure or ground state is in some doubt; see the notes after the results.", "structure": {"cell": {"a": 3.539, "c": 14.128}, "sites": [["Fe", "1a", 0, 0, 0], ["Fe", "2g", 0, 0, 0.2465], ["Ni", "1c", 0.5, 0.5, 0], ["Ni", "1d", 0.5, 0.5, 0.5], ["Ni", "2h", 0.5, 0.5, 0.2474], ["Ni", "4i", 0, 0.5, 0.1235], ["Ni", "4i", 0, 0.5, 0.3707], ["Ru", "1b", 0, 0, 0.5]], "relaxed_in": "r²SCAN", "starting_structure": "a calculated one from the Alexandria database"}, "values": {"mean_charges_e": {"Fe": 0.52, "Ni": -0.13, "Ru": -0.05}, "charges_of_unlike_sites_e": {"Ni1": -0.17, "Ni2": 0.0, "Ni3": -0.16, "Ni4": -0.18, "Ni5": -0.08}, "mean_basin_volumes_Å3": {"Fe": 10.2, "Ni": 11.0, "Ru": 14.1}}, "ground_state": {"method": "r²SCAN", "program": "our DFT code", "energy_above_hull_meV_per_atom": 28, "magnetic_order": "ferromagnetic"}, "notes_on_the_results": {"notes": ["The remaining notes are on the crystal's structure and ground state.", "The ground state leaves out spin–orbit coupling, which is strong on Ru, and can change or remove the moments, and with them the order and any gap."]}, "run_times": {"this_property": ["Our DFT code, r²SCAN single point with Bader charges (16 atoms, 1,176 k-points, spin-polarised): 2.7 min on 16 vCPUs (Intel Xeon)."]}}